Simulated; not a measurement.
{"formula": "Rb4Th2(P2Se6)3", "space_group": "P-1", "property": "point defect", "of": {"defect": "Th vacancy", "site": ["Th", "2i", 0.1948, 0.7755, 0.2784]}, "method": {"name": "r²SCAN+rVV10 supercell at one k-point, searched from several starting structures in PBEsol, corrected for its size, and set against HSE06's band edges", "program": "VASP 6.6.1, with our DFT code for the band edges and the permittivity, and pydefect 0.10.1 for the correction"}, "notes": ["Charges from +2 to −2 were calculated, in a supercell of 60 atoms whose images lie 10.3 Å apart. There, at one mean-value k-point, away from Γ, VASP relaxed 21 defect structures with PBEsol, and then, with r²SCAN+rVV10, the best at each charge that the defect held. A relaxation stops, often at its first step in the second functional, once it is predicted to gain under 4 meV more in the first or 8 meV in the second, and that gain is counted. One that runs out of steps may have up to 50 meV left. The size correction (after Kumagai and Oba) uses a static permittivity of 9.2 to 11.9 by axis. Of three sites it is on the one that is lowest at a charge of 0, by 0.00 and 0.46 eV in PBEsol. Its other charges were started only there, and on another site its levels may differ. Of the four sites that Th has, only three were calculated.", "The remaining notes are on the crystal's structure and ground state.", "A measured crystal that otherwise matches it is reported with a distortion to a lower symmetry, which the calculated one lacks.", "The gap in r²SCAN+rVV10 is typically 20 to 30% too narrow, by our tests."], "caution": "Some of these results are doubtful; see the notes after them.", "values": {"host_band_gap_eV": 2.33, "stable_charges": [0, -1, -2], "further_charges_may_be_stable": true, "transition_levels": [{"charges": "0/-1", "above_valence_band_eV": 1.01, "below_conduction_band_eV": 1.32}, {"charges": "-1/-2", "above_valence_band_eV": 1.11, "below_conduction_band_eV": 1.22}], "formation_energy_with_fermi_level_at_valence_band_top_eV": {"0": 1.09, "-1": 2.11, "-2": 3.22}, "formation_energy_with_fermi_level_in_mid_gap_eV": 0.89, "growth_for_these_energies": {"favours_the_defect": "most", "chemical_potentials_from_elements_at_0_K_eV": {"Th": -6.82}, "in_equilibrium_with": ["solid Rb₂P₃Se₆ from the Materials Project", "solid PSe from the Materials Project", "solid RbPSe₆ from the Materials Project"]}, "opposite_growth": {"chemical_potentials_from_elements_at_0_K_eV": {"Th": -5.36}, "in_equilibrium_with": ["elemental P", "solid Rb₄P₂Se₆ (structure by analogy)", "solid Rb₂Th₇Se₁₅"], "adds_to_formation_energy_eV": 1.46}, "unpaired_electrons": {"0": 0, "-1": 1, "-2": 0}, "capture_of_a_carrier": {"charge_before": -1, "captures": "electron", "zero_phonon_line_eV": 1.22, "relaxation_energy_eV": 0.45, "mean_phonon_energy_meV": 23, "huang_rhys_factor": 19.3, "classical_barrier_to_nonradiative_capture_eV": 0.33, "emission_peak_if_radiative_eV": 0.77, "emission_width_at_300_K_eV": 0.37}}, "structure": {"cell": {"a": 10.3, "b": 10.546, "c": 16.693, "alpha": 90.4, "beta": 107.74, "gamma": 91.85}, "sites": [["Rb", "2i", 0.0239, 0.2521, 0.0321], ["Rb", "2i", 0.2585, 0.3186, 0.3705], ["Rb", "2i", 0.296, 0.8296, 0.6522], ["Rb", "2i", 0.4541, 0.7394, 0.9597], ["Th", "2i", 0.1948, 0.7755, 0.2784], ["Th", "2i", 0.2266, 0.2813, 0.6705], ["P", "2i", 0.0444, 0.9579, 0.7739], ["P", "2i", 0.0704, 0.5764, 0.4906], ["P", "2i", 0.2154, 0.085, 0.8512], ["P", "2i", 0.2739, 0.5695, 0.1218], ["P", "2i", 0.4599, 0.4948, 0.2152], ["P", "2i", 0.4911, 0.9285, 0.4466], ["Se", "2i", 0.0053, 0.9419, 0.351], ["Se", "2i", 0.0126, 0.2454, 0.4858], ["Se", "2i", 0.0313, 0.5647, 0.3518], ["Se", "2i", 0.0996, 0.7644, 0.7789], ["Se", "2i", 0.1105, 0.2711, 0.8271], ["Se", "2i", 0.1139, 0.0019, 0.1673], ["Se", "2i", 0.1237, 0.5171, 0.1871], ["Se", "2i", 0.2448, 0.4886, 0.0001], ["Se", "2i", 0.2734, 0.0296, 0.9793], ["Se", "2i", 0.2725, 0.5155, 0.5657], ["Se", "2i", 0.2945, 0.1129, 0.5379], ["Se", "2i", 0.2959, 0.7768, 0.1279], ["Se", "2i", 0.3574, 0.4507, 0.8195], ["Se", "2i", 0.3692, 0.7668, 0.4687], ["Se", "2i", 0.3741, 0.0831, 0.7886], ["Se", "2i", 0.3789, 0.0112, 0.3269], ["Se", "2i", 0.4181, 0.2947, 0.2186], ["Se", "2i", 0.468, 0.6175, 0.3277]], "relaxed_in": "r²SCAN+rVV10", "starting_structure": "a measured one from the Crystallography Open Database"}, "ground_state": {"method": "r²SCAN+rVV10", "program": "our DFT code", "energy_above_hull_meV_per_atom": 0, "magnetic_order": "none"}, "notes_on_the_results": {"notes": ["Aligned by the mean electrostatic potential, HSE06's valence-band top lies 0.29 eV below r²SCAN+rVV10's, and its conduction-band bottom 0.26 eV above r²SCAN+rVV10's, whose gap is 1.78 eV with the supercell's settings. These values leave out spin–orbit coupling, which hardly changes the ground state's gap. Unless it is said below, a deep level stays put while those edges move, so its depth changes by that edge's shift.", "At a charge of 0, one Se atom nearby moves 2.2 Å towards the site, and then has 3 Se at 2.45 to 2.85 Å and 1 P at 2.55 Å, while one other Se atom moves 1.4 Å towards the site. At a charge of −1, with one unpaired electron and 57% of the atoms' spin on two Se, one Se atom nearby moves 1.9 Å towards the site, and then has 1 P at 2.40 Å and 3 Se at 2.48 to 2.91 Å, while one other Se atom moves 1.2 Å towards the site. At a charge of +2, one Se atom nearby moves 2.3 Å towards the site, and then has 1 P at 2.47 Å and 3 Se at 2.49 to 2.93 Å, while one other Se atom moves 1.4 Å towards the site, and two Se have formed a bond of 2.39 Å. At a charge of −2, one Se atom nearby moves 1.6 Å towards the site, and then has 1 P at 2.33 Å and 1 Se at 2.44 Å, while one other Se atom moves 1.1 Å towards the site.", "At a charge of −1 the defect can capture an electron from the conduction-band bottom, which frees 1.22 eV. The atoms then move, by 6.0 amu^½ Å in mass-weighted distance, and give 0.45 eV to phonons, so the emission peaks at 0.77 eV. Of that relaxation, 0.10 eV is the correction for the cell's size, mostly for the ions' polarisation beyond it. The motion and its forces are only those within the cell. By the forces that set off that motion, the phonons' mean energy is 23 meV, and so the Huang–Rhys factor is 19. That makes the band 0.24 eV wide at half its height in the cold, and 0.37 eV at 300 K. The two states' parabolas cross 0.33 eV up, which is the classical barrier to capture without light. Any error in HSE06's gap passes into these energies. Stiff modes rule the phonons' mean energy, so the Huang–Rhys factor is a lower bound. The electron is taken from its band's edge, though by this method it first traps itself in this crystal, by perhaps 0.33 eV, which would lower the zero-phonon line by as much. In our tests in GaN, this method's emission peaks were 0.15 to 0.9 eV too low.", "At a charge of +2 at least one starting structure didn't settle, or rearranged the whole cell, and is left out. Much of the conduction-band bottom lies on Th, whose 5f levels r²SCAN+rVV10 misplaces, so the defect's levels are less sure than usual.", "At a charge of +2, but for the move of the valence-band top to HSE06's, holes are bound hardly more deeply than in the perfect crystal, if at all, and may lie on the host. So that charge isn't counted. Two or more of the vacancy's holes can bond the anions around it in many ways, and the search began from few of those. In our tests on cations' vacancies a wider one lowered some states by over 1 eV, and changed the stable charges of 25 of 38, mostly by adding a positive one low in the gap. So at the charges that hold that many holes the energy may be too high, and a stable charge or a level may be missing or wrong. Whether a charge more positive than 0 is stable isn't known, since that turns on an energy that this method can't give.", "These numbers aren't settled, and are only for information. With the Fermi level at the valence-band top, the formation energy came out at 0.83 eV at a charge of +2 and 1.04 eV at +1. Counted from the valence-band top, the runs put the level (+2/0) at 0.14 eV.", "With the Fermi level less than 0.72 eV below the conduction-band bottom its energy is below zero, so it would form until it had pushed the Fermi level back.", "The charge −1 is stable by only 0.05 eV, which is within this method's error, so it may not be stable at all. Only the nearest neighbours are listed, so longer bonds may be left out.", "The remaining notes are on the crystal's structure and ground state.", "The crystal's relaxation began in space group P1 with 60 atoms in the primitive cell, and ended within 0.03 Å of the higher symmetry of space group P-1."], "on_the_method": {"known_error": "This sort of defect wasn't checked systematically, but donors' levels deeper than 0.1 eV were 0.4 eV from measured ones on average, and anion vacancies' 0.6 eV; formation energies were 0.5 eV off for Schottky and Frenkel pairs, nearly all in halides, and a like calculation of neutral oxygen vacancies was 0.8 eV off."}}, "run_times": {"this_property": ["Our DFT code, r²SCAN single point (60 atoms, 9 k-points): 5 s on one H100 GPU.", "Our DFT code, r²SCAN single point (60 atoms, 24 k-points): 73 s on 16 vCPUs (Intel Xeon).", "Our DFT code, r²SCAN single point with band energies, 4 runs (60 atoms): from 32 s (12 k-points, bands at 4 k-points) to 3.4 min (9 k-points, bands at 15 k-points) on 16 vCPUs (AMD EPYC), summing to 7.5 min.", "Our DFT code, HSE06 single point with band energies (60 atoms, 4 k-points, bands at 3 k-points): 37 min on 32 vCPUs (AMD EPYC).", "Our DFT code, r²SCAN DFPT Γ-point phonons, permittivity and Born charges with their ground state (60 atoms, 12 k-points, further k-points of its own for the field's response): 35 s on one H100 GPU.", "pydefect, finite-size charge corrections, 20 runs: 2 to 3 s each on 4 vCPUs, summing to 48 s.", "Its runs, timed or not, include those on the perfect crystal, and any on an element, but not those behind its hull of competing phases."]}}